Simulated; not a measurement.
{"formula": "Sm2O2(CN2)", "space_group": "P-3m1", "property": "effective masses", "method": {"name": "r²SCAN without spin–orbit coupling or phonons, as the bare bands' conductivity masses, averaged over each edge's carriers at 300 K", "program": "Our DFT code and BoltzTraP2 26.3.1", "known_error": "We have no test with 4f electrons in the core, and in our tests against HSE06 with spin–orbit coupling, r²SCAN's mean masses were 8% off for the electrons of 12 semiconductors and 13% off for the holes of nine, which were mostly too light."}, "notes": ["A carrier's mass is the harmonic mean over directions.", "The distance to the next band is the least at one k-point, among the states within 0.1 eV of the edge.", "Real 4f levels, which are left out, can lie within the gap, and then take the place of a band edge.", "The remaining notes are on the crystal's structure and ground state.", "Sm is calculated as trivalent, with its 4f electrons held in the core, so their moment and levels are left out. Its PAW file is pslibrary's, regenerated with an added f projector that was set by agreement with VASP.", "The gap in r²SCAN is usually too narrow, but the 4f levels that are left out, above all Pr's and Tb's, can really lie inside a wide gap, and make the real one narrower still."], "structure": {"cell": {"a": 3.828, "c": 8.269}, "sites": [["Sm", "2d", "1/3", "2/3", 0.3207], ["C", "1a", 0, 0, 0], ["O", "2d", "1/3", "2/3", 0.6031], ["N", "2c", 0, 0, 0.1485]], "relaxed_in": "r²SCAN", "starting_structure": "a calculated one from the Materials Project"}, "values": {"electron_mass_mₑ": 0.86, "electron_masses_by_direction_mₑ": {"in the ab plane": 0.71, "along c": 1.5}, "electron_density_of_states_mass_mₑ": 0.88, "effective_density_of_conduction_states_at_300_K_per_cm3": 2.1e+19, "conduction_bottom_at": "Γ", "distance_to_the_next_conduction_band_eV": 1.1, "hole_mass_mₑ": 3.0, "hole_masses_by_direction_mₑ": {"in the ab plane": 3.2, "along c": 2.7}, "hole_density_of_states_mass_mₑ": 7.3, "effective_density_of_valence_states_at_300_K_per_cm3": 4.9e+20, "valence_top_at": "Γ", "distance_to_the_next_valence_band_eV": 0.0}, "ground_state": {"method": "r²SCAN", "program": "our DFT code", "energy_above_hull_meV_per_atom": 0, "magnetic_order_without_4f_moments": "none"}, "run_times": {"this_property": ["Our DFT code, r²SCAN single point with band energies, 6 runs (7 atoms, 108 k-points): from 5 s (bands at 68 k-points) to 12 s (bands at 265 k-points) on 4 vCPUs (AMD EPYC), summing to 51 s.", "BoltzTraP2, band interpolation and Boltzmann transport (7 atoms, 3 bands, 585 irreducible k-points): 8 s on 4 vCPUs (AMD EPYC).", "Together these used 3.9 vCPU-minutes."]}}